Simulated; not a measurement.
{"formula": "KLiPbS2", "space_group": "C2/m", "property": "relaxed structure and formation energy", "method": {"name": "r²SCAN+rVV10", "program": "dft", "known_error": "On layered crystals in our tests, it missed measured formation enthalpies by 0.08 eV per atom and volumes by 1.9% on average. Its competing phases and elements may have used any of our builds. Put on one zero, their energies agreed within 0.13 meV per atom in nine of ten, but about one magnetic run in fifty ended in another state."}, "notes": ["A learned potential took the relaxation's first steps, and DFT finished it. No distortion of lower symmetry was looked for, except any that an order of spins or orbitals brings, so the crystal may be unstable against one.", "The values with spin–orbit coupling rest on a further run, with no atom moved. All the others leave it out. In our tests on four compounds of Pb, formation energies lay 0.12 eV per atom below measured enthalpies on average without the coupling, and 0.03 below with it.", "The hull is built from a list of measured and predicted phases of these elements, in the same method. Most of those were relaxed by a learned potential and then loosely by DFT, which in a few left the potential's cell as it was.", "Without spin–orbit coupling, which lowers free atoms of Tl, Pb, Bi and Po, the cohesive energy is too high.", "A label such as S1 counts that element's sites, in the structure's order.", "The formation energy is relative to bcc K, bcc Li, fcc Pb and orthorhombic S₈.", "Our list of phases has no other structure of this formula, so none was compared.", "The gap in r²SCAN+rVV10 is typically 20 to 30% too narrow, by our tests.", "With spin–orbit coupling a gap in r²SCAN+rVV10 is usually too narrow, so it needn't be nearer the real one than the gap without."], "caution": "Some of these results are doubtful; see the notes after them.", "structure": {"cell": {"a": 14.752, "b": 4.152, "c": 8.552, "beta": 96.7}, "sites": [["K", "4i", 0.189, 0, 0.3005], ["Li", "4i", 0.1928, 0, 0.923], ["Pb", "4i", 0.4593, 0, 0.2563], ["S", "4i", 0.1415, 0, 0.6429], ["S", "4i", 0.3608, 0, 0.9778]], "relaxed_in": "r²SCAN+rVV10", "before_relaxation": {"source": "a calculated one from the Alexandria database", "space_group": "C2/m", "cell": {"a": 15.461, "b": 4.234, "c": 8.803, "beta": 91.29}, "sites": [["K", "4i", 0.1853, 0, 0.3108], ["Li", "4i", 0.1961, 0, 0.932], ["Pb", "4i", 0.4445, 0, 0.227], ["S", "4i", 0.1519, 0, 0.6623], ["S", "4i", 0.3568, 0, 0.9619]]}}, "values": {"formation_energy_eV_per_atom": -1.107, "energy_above_hull_meV_per_atom": 41, "cohesive_energy_eV_per_atom": 3.47, "band_gap_eV": 2.11, "gap_is_direct": false, "least_direct_gap_eV": 2.16, "density_g_per_cm3": 4.05, "volume_Å3_per_atom": 26.01, "magnetic_order": "none", "formation_energy_with_spin_orbit_eV_per_atom": -1.072, "band_gap_with_spin_orbit_eV": 1.98, "least_direct_gap_with_spin_orbit_eV": 2.02, "dimensions_of_bonding": 2, "is_polar": false, "nearest_neighbours_Å": {"Li–S": 2.41, "Pb–S": 2.64, "K–S": 3.09}, "neighbours": {"K": "5 S (1 at 3.09, 2 at 3.18 and 2 at 3.24 Å) and 1 Li at 3.24 Å [1 more S at 3.96 Å]", "Li": "4 S (2 at 2.41, 1 at 2.43 and 1 at 2.47 Å) [LiS₄ tetrahedron, angles 106 to 119°]", "Pb": "3 S (1 at 2.64 and 2 at 2.75 Å) [PbS₃ trigonal pyramid]", "S1": "1 Li at 2.43 Å, 2 Pb at 2.75 Å and 3 K (1 at 3.09 and 2 at 3.24 Å)", "S2": "3 Li (2 at 2.41 and 1 at 2.47 Å), 1 Pb at 2.64 Å and 2 K at 3.18 Å"}, "shortest_distances_of_other_pairs_Å": {"Li–Li": 2.89, "Li–Pb": 3.3, "K–Pb": 3.96}, "lowest_mixture_of_other_formulas": [{"formula": "K2Pb2S3", "space_group": "Fdd2", "share_of_atoms": 0.7, "formation_energy_eV_per_atom": -0.993, "structure_is_from": "our own calculations"}, {"formula": "Li2S", "space_group": "Fm-3m", "share_of_atoms": 0.3, "formation_energy_eV_per_atom": -1.511, "structure_is_from": "the Materials Project"}], "energy_above_that_mixture_meV_per_atom": 41}, "notes_on_the_results": {"notes": ["In a separate calculation of its elastic constants at 0 K, a strain lowered the structure's energy, so it came out mechanically unstable. These values are for it undistorted.", "Through its 4 S, Li shares edges with 2 Li and 2 Pb, and corners with 2 Li (Li–S–Li 119°) and 1 Pb. Through its 3 S, Pb shares edges with 2 Li, and corners with 1 Li and 2 Pb (Pb–S–Pb 98°). That count leaves out K.", "The strongest bonds, judged by their lengths, form layers, and the shortest contact between those is Pb–S at 3.51 Å.", "No moments survive from a start with parallel spins.", "The band gap is indirect, from the zone-boundary point k = (0, 0, 0.5) to the zone-boundary point k = (1, 0, 0). The least direct gap lies at the zone-boundary point k = (1, 0, 0). Here k is in the reciprocal axes of the conventional cell."]}, "run_times": {"relaxation_and_ground_state": ["The learned potential PET-MAD, first guess at the structure, which DFT may not use (10 atoms): 21 s on 4 vCPUs (AMD EPYC).", "r²SCAN+rVV10 single point, 2 runs (10 atoms): 7 s (36 k-points, spin-polarised) and 7 s (24 k-points) on 4 vCPUs.", "r²SCAN+rVV10 relaxation, 2 runs (10 atoms): 6 s (162 k-points, 2 steps) and 7 s (36 k-points, 10 steps) on 16 vCPUs (AMD EPYC).", "r²SCAN+rVV10 single point with band energies (10 atoms, 48 k-points, bands at 87 k-points): 5 s on 16 vCPUs (AMD EPYC).", "r²SCAN+rVV10 single point with band energies (10 atoms, 48 k-points, bands at 29 k-points): 13 s on 4 vCPUs (Intel Xeon).", "r²SCAN+rVV10+SOC single point with band energies, 2 runs (10 atoms, 24 k-points): 5 s (bands at 12 k-points) and 6 s (with a search for the band edges over many further k-points) on 16 vCPUs (AMD EPYC).", "Together these used 11 vCPU-minutes."]}}